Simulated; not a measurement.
{"material": "amorphous Al₃O₃N", "defect": "P in place of Al", "method": "These results are calculated by density functional theory, in the hybrid HSE06 unless a key names another functional. The film is modelled by 6 periodic cells, with no surface, which were chosen from 12 for a low energy and a wide gap. First the learned potential PET-MAD-S 1.6 quenched them from the melt at about 60 K/ps, with springs to keep hot anions from pairing. r²SCAN then aged each by keeping whichever of over 100 local disturbances lowered it, and r²SCAN+rVV10 relaxed it to zero stress. Plain r²SCAN then relaxed its atoms once more. Each site is a random Al atom of a cell. The film only relaxes about the defect, and isn't melted or annealed with it, so an impurity that was there during growth may be bonded otherwise. Our plane-wave PAW DFT code relaxed each charge at fixed volume and spin, first in r²SCAN (500 eV) from distorted starts and from the neighbouring charges' structures, and then in HSE06 (450 eV) from the best of those, at the k-point (¼, ¼, ¼), with Γ too for the band edges. Spin–orbit coupling and zero-point motion are left out. Charged cells have Kumagai and Oba's correction, and vertical levels that of Gake et al., both in our own code, with the film's dielectric constants from perturbation theory in r²SCAN, at Γ in one to three of its cells.", "known_error": "In our tests, mostly on vacancies, H and main-group guests in oxides and nitrides, a site's thermodynamic level in HSE06 moved by 0.05 eV in VASP at the same structures (root mean square), by 0.2 in a cell four times as large, and by 0.2 with 60% more starts, which moved a mean of six sites by 0.1. Most hardly moved, and a few by 1 eV or more. Those starts moved HSE06's vertical levels by 0.4 eV, and formation energies in both HSE06 and r²SCAN by 0.2, apart from two sites in Si₃N₄. Where we compared them, HSE06's gaps of such cells lay from about 1.5 eV under measured ones (SiO₂ and AlN) to about 1 over (Nb₂O₅), so whether a level near an edge is in a real film's gap isn't settled.", "check_against_measurements": "We found no measured level of an identified defect in an amorphous nitride. In HSE06, eleven vertical levels in amorphous oxides were 0.9 eV from measured absorption, photoemission and detrapping energies (root mean square), which misses our bar of 0.6, though an absorption also has the attraction that these leave out. The error in a change was 1.2 eV, against 2.1 for predicting none. HSE06's thermodynamic levels in two silicate glasses failed against redox potentials in melts: under 80% of pairs were in order, and changes were worse than predicting none. A melt compensates each charge and these cells don't, and the errors follow the defect's charge, by about 1 eV for each unit.", "definitions": "A level is the Fermi level at which two relaxed charges are equal in energy, whatever barrier lies between them. A vertical level keeps the atoms of its first charge, and has no attraction between electron and hole. Each method's edges are its own highest filled and lowest empty levels of the same cell with nothing added. They can be tail states, and they and the film's own traps can lie on the miscoordinated atoms that a fast quench leaves. U is the level at which a charge gains an electron less that at which it loses one. It is given only at sites where every carrier is on or beside the defect, and the spin on the P changes in both steps with no bond between anions made or broken, so its mean needn't be the difference of the mean levels. A carrier counts as spread if under about half of it lies in a sphere of 15 atoms' volume. So small a cell can't hold a shallow, hydrogen-like state. A state with no unpaired electron is spin-restricted. Each method has its own state of each charge, which is the lowest that it found, except that one with a spread carrier has to be 0.7 eV lower to count, and one with a carrier trapped elsewhere 0.5 eV. Charges that weren't tried can be lower, as the film itself can trap further carriers. A bond is any contact within 0.45 Å of the covalent radii's sum that no third atom bridges at over 80°. Formation energies have the Fermi level at the method's own valence edge, and exchange atoms with black P and fcc Al. They leave out what the glass itself gained, where undoing the defect shows a gain. If the P held all the change, its formal valence would be the charge plus 3. An atom's spin or share is that in its Voronoi cell.", "charges_tried": ["+2", "+1", "0", "−1"], "site": "3 of 6", "place_angstrom": [5.92, 0.43, 5.23], "bonds_of_the_Al_that_was_there_in_r2scan": "O at 1.81, O at 1.81, O at 1.87, O at 1.89, O at 1.99 Å", "the_host_cells_atoms_by_number_of_bonds_in_r2scan": {"Al": {"4": 30, "5": 18}, "N": {"4": 16}, "O": {"2": 2, "3": 42, "4": 4}}, "structure_before_relaxing_made_from_the_r2scan_host": {"lattice_angstrom": [[10.847, -0.147, 0.051], [-0.147, 10.408, 0.004], [0.052, 0.003, 10.588]], "positions_angstrom": {"Al1": [5.86, 2.33, 2.82], "Al2": [1.14, 2.17, 2.41], "Al3": [4.69, 9.88, 2.21], "Al4": [3.04, 9.25, 5.79], "Al5": [9.18, 1.27, 5.56], "Al6": [9.52, 7.9, 7.76], "Al7": [4.68, 2.75, 0.03], "Al8": [10.06, 4.05, 5.0], "Al9": [2.42, 0.37, 0.4], "Al10": [1.99, 4.56, 0.81], "Al11": [1.47, 9.47, 2.86], "Al12": [9.42, 0.14, 8.49], "Al13": [7.47, 4.76, 3.58], "Al14": [8.58, 6.96, 5.3], "Al15": [4.9, 5.18, 2.05], "Al16": [6.89, 4.05, 8.96], "Al17": [5.64, 7.98, 4.81], "Al18": [2.44, 7.37, 8.73], "Al19": [6.34, 5.87, 6.72], "Al20": [0.89, 0.47, 5.05], "Al21": [10.2, 4.46, 2.13], "Al22": [5.68, 1.52, 8.08], "Al23": [4.37, 9.82, 9.83], "Al24": [8.96, 5.16, 7.71], "Al25": [10.89, 2.48, 7.29], "Al26": [6.15, 7.39, 1.9], "Al27": [7.28, 9.1, 10.59], "Al28": [8.81, 2.18, 2.23], "Al29": [2.03, 5.33, 3.52], "Al30": [9.88, 5.41, 10.22], "Al31": [7.65, 1.55, 0.05], "Al32": [7.11, 3.13, 5.82], "Al33": [10.86, 2.39, 10.4], "Al34": [1.05, 7.64, 5.66], "Al35": [4.49, 4.1, 4.77], "Al36": [3.51, 6.43, 6.39], "Al37": [8.67, 9.84, 3.88], "Al38": [9.2, 7.65, 2.17], "Al39": [1.35, 4.98, 6.85], "Al40": [6.47, 8.73, 7.71], "Al41": [3.14, 1.87, 6.47], "Al42": [3.14, 7.53, 0.86], "Al43": [1.42, 9.88, 8.01], "Al44": [0.61, 7.22, 1.1], "Al45": [10.03, 10.27, 1.04], "Al46": [3.24, 3.97, 8.44], "Al47": [5.34, 6.79, 9.55], "N48": [9.84, 6.17, 1.33], "N49": [2.04, 6.25, 1.81], "N50": [10.41, 4.31, 6.87], "N51": [2.11, 8.34, 7.2], "N52": [4.8, 6.65, 0.9], "N53": [2.94, 9.36, 1.62], "N54": [2.71, 5.7, 8.02], "N55": [0.28, 4.31, 0.18], "N56": [7.26, 4.31, 7.17], "N57": [1.93, 5.99, 5.39], "N58": [0.84, 1.2, 0.79], "N59": [6.37, 2.37, 9.6], "N60": [6.18, 3.52, 4.22], "N61": [-0.07, 8.85, 1.8], "N62": [8.71, -0.05, 10.26], "N63": [1.57, 9.09, 4.64], "O64": [4.05, 1.11, 0.27], "O65": [1.88, 3.29, 7.37], "O66": [5.08, 3.45, 1.61], "O67": [7.68, 0.53, 4.61], "O68": [6.18, 9.21, 5.92], "O69": [4.01, 10.74, 5.91], "O70": [8.46, 3.96, 2.39], "O71": [9.21, 0.36, 2.44], "O72": [1.53, 0.82, 3.41], "O73": [4.01, 7.81, 5.34], "O74": [1.78, 0.65, 6.67], "O75": [6.71, 6.66, 5.12], "O76": [5.5, 5.04, 9.3], "O77": [10.02, 6.49, 8.78], "O78": [7.69, 8.11, 1.38], "O79": [3.37, 2.87, 5.1], "O80": [7.11, 1.71, 1.76], "O81": [9.13, 1.43, 7.29], "O82": [5.59, 9.62, 0.63], "O83": [3.95, 8.03, 9.59], "O84": [6.5, 5.83, 2.6], "O85": [10.93, 1.62, 8.85], "O86": [5.53, 8.53, 3.12], "O87": [6.33, 1.68, 6.46], "O88": [3.89, 5.17, 3.5], "O89": [9.89, 10.2, 5.06], "O90": [8.23, 9.2, 7.74], "O91": [0.24, 4.96, 3.65], "O92": [4.14, 2.42, 7.94], "O93": [1.62, 7.53, 10.26], "O94": [5.42, 7.16, 7.59], "O95": [10.42, 2.67, 2.74], "O96": [10.18, 7.5, 6.08], "O97": [-0.25, 9.47, 8.3], "O98": [6.72, 7.94, 9.44], "O99": [3.24, 3.76, 10.23], "O100": [8.67, 2.87, 5.01], "O101": [8.14, 6.7, 7.09], "O102": [2.55, 10.19, 9.34], "O103": [8.51, 4.61, 9.43], "O104": [8.79, 5.36, 4.62], "O105": [0.13, 2.18, 5.47], "O106": [5.47, 10.18, 8.47], "O107": [4.74, 5.15, 6.16], "O108": [8.63, 8.07, 3.82], "O109": [5.2, 0.76, 3.4], "O110": [9.16, 2.33, 0.44], "O111": [2.15, 3.59, 2.28], "P112": [5.92, 0.43, 5.23]}}, "gap_in_hse06_ev": 4.9, "gap_in_r2scan_ev": 3.96, "levels": [{"charges": "+2/+1", "above_valence_edge_in_hse06_ev": 3.29, "below_conduction_edge_in_hse06_ev": 1.61, "above_valence_edge_in_r2scan_ev": 2.45}, {"charges": "+1/0", "above_valence_edge_in_hse06_ev": 2.08, "below_conduction_edge_in_hse06_ev": 2.81, "above_valence_edge_in_r2scan_ev": 1.43}, {"charges": "0/−1", "above_valence_edge_in_hse06_ev": 4.99, "below_conduction_edge_in_hse06_ev": -0.09, "above_valence_edge_in_r2scan_ev": 4.16, "notes_on_hse06": ["Here it lies above the conduction edge, so charge −1 is at best metastable."]}, {"charges": "+2/0", "above_valence_edge_in_hse06_ev": 2.69, "below_conduction_edge_in_hse06_ev": 2.21, "above_valence_edge_in_r2scan_ev": 1.94}], "vertical_levels": [{"from_charge": "+1", "to_charge": "+2", "above_valence_edge_in_hse06_ev": 0.21, "below_conduction_edge_in_hse06_ev": 4.68}, {"from_charge": "+1", "to_charge": "0", "above_valence_edge_in_hse06_ev": 4.3, "below_conduction_edge_in_hse06_ev": 0.6}, {"from_charge": "0", "to_charge": "+1", "above_valence_edge_in_hse06_ev": -0.2, "below_conduction_edge_in_hse06_ev": 5.1, "notes_on_hse06": ["Here it lies within the valence band."]}, {"from_charge": "−1", "to_charge": "0", "above_valence_edge_in_hse06_ev": 2.7, "below_conduction_edge_in_hse06_ev": 2.2}], "u_by_charge_in_hse06_ev": {"+1": -1.2, "0": 2.9}, "states_in_hse06": [{"charge": "+2", "unpaired_electrons": 0, "lowest_of_the_charges_tried_at_fermi_levels": "below 2.69 eV", "formation_energy_in_r2scan_ev": 1.05, "correction_included_in_hse06_ev": 0.82, "bonds_of_the_added_P": "O at 1.51, O at 1.53, O at 1.56, O at 1.58 Å", "unpaired_electrons_tried_in_either_method": [0], "starts": {"HSE06": 1, "r²SCAN": 7}, "largest_force_ev_per_angstrom": 0.011, "relaxed_positions_of_atoms_that_moved_over_0.15_angstrom": {"Al5": [9.48, 1.34, 5.79], "Al8": [10.0, 4.19, 4.97], "Al25": [10.96, 2.59, 7.47], "Al40": [6.57, 8.61, 7.89], "Al41": [2.95, 2.2, 6.63], "Al46": [3.73, 4.26, 8.58], "O64": [4.0, 1.07, 0.07], "O67": [7.14, 0.35, 4.37], "O68": [6.39, 9.16, 6.04], "O69": [4.49, 10.47, 5.36], "O74": [2.31, 0.48, 6.56], "O76": [5.4, 4.98, 9.14], "O81": [8.98, 1.43, 7.41], "O87": [6.42, 1.4, 6.45], "O89": [9.75, 10.24, 5.07], "O92": [4.26, 2.54, 7.87], "O97": [-0.2, 9.53, 8.16], "O100": [8.78, 2.72, 5.0], "O105": [0.35, 1.89, 5.84], "O109": [4.74, 1.0, 2.87], "P112": [6.13, 0.17, 5.51]}}, {"charge": "+1", "unpaired_electrons": 1, "carriers": "on or beside the defect", "formation_energy_in_r2scan_ev": 3.5, "correction_included_in_hse06_ev": 0.23, "bonds_of_the_added_P": "O at 1.61, O at 1.63, O at 1.63, O at 1.78 Å", "atoms_with_most_spin": [{"atom": "P112", "spin": 0.51}, {"atom": "O67", "spin": 0.14, "from_the_added_atom_angstrom": 1.8, "bonds": "P at 1.78, Al at 1.80, Al at 2.00 Å"}, {"atom": "O69", "spin": 0.14, "from_the_added_atom_angstrom": 1.6, "bonds": "P at 1.63, Al at 1.82 Å"}], "unpaired_electrons_tried_in_either_method": [1], "starts": {"HSE06": 1, "r²SCAN": 10}, "largest_force_ev_per_angstrom": 0.016, "relaxed_positions_of_atoms_that_moved_over_0.15_angstrom": {"Al5": [9.32, 1.26, 5.63], "Al40": [6.54, 8.69, 7.84], "Al41": [2.94, 2.18, 6.64], "Al46": [3.74, 4.28, 8.59], "O64": [4.0, 1.08, 0.13], "O67": [7.69, 0.46, 4.77], "O69": [4.34, 10.6, 5.88], "O74": [2.09, 0.55, 6.6], "O76": [5.39, 5.01, 9.14], "O87": [6.41, 1.51, 6.5], "O92": [4.21, 2.57, 7.91], "O105": [0.22, 2.03, 5.64], "O109": [4.79, 0.95, 2.98], "P112": [6.06, 0.31, 5.45]}}, {"charge": "0", "unpaired_electrons": 0, "carriers": "on or beside the defect", "lowest_of_the_charges_tried_at_fermi_levels": "above 2.69 eV", "formation_energy_in_r2scan_ev": 4.93, "bonds_of_the_added_P": "O at 1.62, O at 1.63, O at 1.66 Å", "unpaired_electrons_tried_in_either_method": [0, 2], "starts": {"HSE06": 1, "r²SCAN": 28}, "largest_force_ev_per_angstrom": 0.032, "relaxed_positions_of_atoms_that_moved_over_0.15_angstrom": {"Al4": [3.11, 9.39, 6.0], "Al5": [9.37, 1.3, 5.56], "Al20": [1.03, 0.56, 5.02], "Al22": [5.46, 1.36, 7.97], "Al37": [8.92, 9.77, 3.86], "Al40": [6.56, 8.69, 7.89], "Al41": [3.05, 2.05, 6.68], "Al46": [3.69, 4.31, 8.57], "N63": [1.74, 9.2, 4.68], "O64": [3.99, 1.08, 0.07], "O67": [7.87, 0.35, 4.78], "O68": [6.25, 9.34, 6.05], "O69": [3.94, 10.87, 6.65], "O73": [4.09, 7.96, 5.52], "O74": [1.62, 0.77, 6.73], "O75": [6.77, 6.85, 5.15], "O76": [5.38, 5.0, 9.15], "O87": [6.55, 1.49, 6.48], "O89": [10.07, 10.24, 5.04], "O92": [4.25, 2.69, 7.94], "O94": [5.57, 7.17, 7.64], "O98": [6.81, 7.87, 9.56], "O106": [5.57, 10.1, 8.59], "O109": [4.67, 1.01, 2.85], "P112": [6.33, 0.36, 5.29]}}, {"charge": "−1", "unpaired_electrons": 1, "carriers": "on or beside the defect", "formation_energy_in_r2scan_ev": 9.09, "correction_included_in_hse06_ev": 0.16, "bonds_of_the_added_P": "O at 1.64, O at 1.65, O at 2.04 Å", "atoms_with_most_spin": [{"atom": "P112", "spin": 0.46}, {"atom": "Al17", "spin": 0.14, "from_the_added_atom_angstrom": 2.4, "bonds": "O at 1.74, O at 1.75, O at 1.79, O at 1.89 Å"}, {"atom": "O87", "spin": 0.12, "from_the_added_atom_angstrom": 2.0, "bonds": "Al at 1.74, Al at 1.76, P at 2.04 Å"}], "unpaired_electrons_tried_in_either_method": [1], "starts": {"HSE06": 1, "r²SCAN": 16}, "largest_force_ev_per_angstrom": 0.047, "relaxed_positions_of_atoms_that_moved_over_0.15_angstrom": {"Al4": [3.12, 9.31, 5.91], "Al5": [9.34, 1.28, 5.58], "Al17": [5.68, 8.23, 4.78], "Al20": [1.05, 0.57, 5.03], "Al25": [11.07, 2.39, 7.3], "Al37": [8.96, 9.76, 3.87], "Al40": [6.54, 8.7, 7.91], "Al41": [3.12, 1.98, 6.67], "Al46": [3.57, 4.21, 8.52], "N63": [1.71, 9.17, 4.66], "O64": [3.98, 1.1, 0.09], "O67": [7.91, 0.28, 4.81], "O68": [6.25, 9.32, 6.22], "O69": [3.82, 10.8, 6.47], "O73": [4.13, 7.92, 5.48], "O74": [1.53, 0.87, 6.78], "O75": [6.77, 6.91, 5.13], "O76": [5.34, 4.95, 9.14], "O81": [9.35, 1.33, 7.29], "O86": [5.31, 8.43, 3.04], "O87": [6.62, 1.56, 6.62], "O89": [10.1, 10.24, 5.05], "O92": [4.27, 2.58, 7.99], "O94": [5.57, 7.15, 7.66], "O98": [6.76, 7.86, 9.58], "O105": [0.17, 2.33, 5.37], "O106": [5.56, 10.14, 8.62], "O108": [8.79, 8.02, 3.83], "O109": [4.7, 0.95, 2.88], "P112": [6.31, 0.16, 5.17]}}]}